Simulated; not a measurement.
{"formula": "Y4ScAg5", "space_group": "P4/mmm", "property": "Bader charges", "method": {"name": "r²SCAN, with Bader's analysis of the density", "program": "our DFT code", "known_error": "In our tests on over 100 crystals, our DFT code's and VASP's mean charges of an element differed by 0.01 e in the median, and by about 0.3 e at most, in perchlorates, where our DFT code's match a calculation with all the electrons."}, "notes": ["A Bader charge is not an oxidation state: in a salt it's usually smaller, and in an alloy it also counts how the atoms share the space.", "Our own script averages the atoms' charges, and gives any maximum of the density on a bond between two like atoms of a non-metal or metalloid to those atoms.", "Electrons between the atoms, as in an electride, count as an atom's unless the density has a maximum there."], "structure": {"cell": {"a": 3.585, "c": 17.92}, "sites": [["Y", "2g", 0, 0, 0.1928], ["Y", "2g", 0, 0, 0.3975], ["Sc", "1a", 0, 0, 0], ["Ag", "1d", 0.5, 0.5, 0.5], ["Ag", "2h", 0.5, 0.5, 0.087], ["Ag", "2h", 0.5, 0.5, 0.2955]], "relaxed_in": "r²SCAN", "starting_structure": "a calculated one from the Alexandria database"}, "values": {"mean_charges_e": {"Y": 1.59, "Sc": 1.53, "Ag": -1.58}, "mean_basin_volumes_Å3": {"Y": 17.1, "Sc": 12.6, "Ag": 29.8}}, "ground_state": {"method": "r²SCAN", "program": "our DFT code", "energy_above_hull_meV_per_atom": 6, "magnetic_order": "none"}, "run_times": {"this_property": ["Our DFT code, r²SCAN single point with Bader charges (10 atoms, 392 k-points): 25 s on 4 vCPUs (AMD EPYC)."]}}